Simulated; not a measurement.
{"formula": "CaAgBi", "space_group": "P6_3mc", "property": "point defect", "of": {"defect": "Ca on Ag's site"}, "method": {"name": "r²SCAN+rVV10 supercell at one k-point, searched from several starting structures in PBEsol, corrected for its size, and set against HSE06's band edges", "program": "VASP 6.6.1, with our DFT code for the band edges and the permittivity, and pydefect 0.10.1 for the correction", "known_error": "This sort of defect wasn't checked systematically, but donors' levels deeper than 0.1 eV were 0.4 eV from measured ones on average, and anion vacancies' 0.6 eV; formation energies were 0.5 eV off for Schottky and Frenkel pairs, nearly all in halides, and a like calculation of neutral oxygen vacancies was 0.8 eV off; those tests had no host whose gap r²SCAN closes."}, "notes": ["Charges from +1 to −1 were calculated, in a supercell of 48 atoms whose images lie 9.7 Å apart. There, at one mean-value k-point, away from Γ, VASP relaxed twelve defect structures with PBEsol, and then, with r²SCAN+rVV10, the best at each charge that the defect held. A relaxation stops, often at its first step in the second functional, once it is predicted to gain under 4 meV more in the first or 8 meV in the second, and that gain is counted. One that runs out of steps may have up to 50 meV left. The size correction (after Kumagai and Oba) uses a static permittivity of 27 to 34 by axis, from our DFT code's perturbation theory with r²SCAN. That functional gives this crystal a direct gap of only 0.12 eV, so the permittivity is a rough one, from a coarse k-mesh that avoids the points of high symmetry."], "caution": "Some of these results are doubtful; see the notes after them.", "values": {"host_band_gap_eV": 0.13, "stable_charges": [1, 0], "transition_levels": [{"charges": "+1/0", "above_valence_band_eV": 0.12, "below_conduction_band_eV": 0.0, "kind": "shallow donor"}], "formation_energy_with_fermi_level_at_valence_band_top_eV": {"+1": 1.43, "0": 1.55, "-1": 2.46}, "formation_energy_with_fermi_level_in_mid_gap_eV": 1.49, "growth_for_these_energies": {"favours_the_defect": "most", "chemical_potentials_from_elements_at_0_K_eV": {"Ca": -1.4, "Ag": 0.0}, "in_equilibrium_with": ["elemental Ag", "solid Ca₅Bi₄ from our own calculations"]}, "opposite_growth": {"chemical_potentials_from_elements_at_0_K_eV": {"Ca": -1.95, "Ag": 0.0}, "in_equilibrium_with": ["elemental Ag", "elemental Bi"], "adds_to_formation_energy_eV": 0.55}}, "structure": {"cell": {"a": 4.826, "c": 7.761}, "sites": [["Ca", "2a", 0, 0, 0], ["Ag", "2b", "1/3", "2/3", 0.1828], ["Bi", "2b", "1/3", "2/3", 0.7842]], "relaxed_in": "r²SCAN+rVV10", "starting_structure": "a calculated one from the Materials Project"}, "ground_state": {"method": "r²SCAN+rVV10", "program": "our DFT code", "energy_above_hull_meV_per_atom": 0, "magnetic_order": "none"}, "notes_on_the_results": {"notes": ["Aligned by the mean electrostatic potential, HSE06's valence-band top lies 0.10 eV below r²SCAN+rVV10's, and its conduction-band bottom 0.06 eV below r²SCAN+rVV10's, whose gap is 0.09 eV with the supercell's settings. Spin–orbit coupling is left out, and may narrow that gap by up to about 1 eV. Unless it is said below, a deep level stays put while those edges move, so its depth changes by that edge's shift.", "The level (+1/0) is shallow: no deeper state of its electron was found by a search that began in PBEsol, and a hydrogen-like model with a calculated band mass of 0.13 free-electron masses binds it by under 0.01 eV. No negative state was found to be stable in the gap (though the crossing (+1/−1) lies only 0.39 eV inside the conduction band).", "At a charge of +1, it has 4 Bi at 2.96 to 3.20 Å, 3 Ca at 3.41 Å and 3 Ag at 3.45 to 3.49 Å, where Ag had 4 Bi at 2.90 to 3.09 Å and 3 Ca at 3.13 Å (of which 3 Ca are now 3.96 Å away and 1 Bi is now 4.68 Å away), and lies 1.5 Å off the site, and one Ag atom has moved 0.9 Å away from the defect's site.", "At a charge of −1 it or the atoms near it can rearrange, but the best such structure that was found misses being stable by 0.78 eV where it comes nearest: it has 4 Bi at 2.89 to 3.32 Å and 3 Ca at 3.38 to 3.41 Å, where Ag had 4 Bi at 2.90 to 3.09 Å and 3 Ca at 3.13 Å, and lies 0.3 Å off the site.", "At a charge of −1 the extra electrons spread widely from each of the search's usual starting structures that settled in PBEsol, whose conduction band lies too low. So four distorted starting structures were relaxed again at a k-point where that band lies 0.41 eV higher. None gave a settled structure with those electrons localised in the gap. A DX centre isn't ruled out.", "With so narrow a gap in r²SCAN the bands are far from parabolic, so the band mass is rough, and so is a shallow level's depth. Only the nearest neighbours are listed, so longer bonds may be left out.", "The remaining notes are on the crystal's structure and ground state.", "In r²SCAN+rVV10, a gap as narrow as this crystal's is often half the real one, or less.", "Spin–orbit coupling takes the ground state's density of states at the Fermi level from 0.00 to 0.04 per eV per atom."]}, "run_times": {"this_property": ["Our DFT code, r²SCAN single point, 2 runs (6 atoms): 6 s (75 k-points) and 9 s (320 k-points) on 4 vCPUs (AMD EPYC).", "Our DFT code, r²SCAN single point with band energies, 6 runs (6 atoms): from 9 s (196 k-points, bands at 3 k-points) to 20 s (196 k-points, bands at 88 k-points) on 4 vCPUs (AMD EPYC), summing to 73 s.", "Our DFT code, HSE06 single point with band energies, 4 runs (6 atoms, 144 k-points): from 43 s (bands at 2 k-points) to 2.6 min (bands at 13 k-points) on 16 vCPUs (AMD EPYC), summing to 8.4 min.", "Our DFT code, r²SCAN DFPT permittivity and Born charges with their ground state (6 atoms, 75 k-points): 3.6 min on 4 vCPUs (AMD EPYC).", "Our DFT code, r²SCAN DFPT Γ-point phonons with their ground state (6 atoms, 75 k-points): 12 min on 4 vCPUs (AMD EPYC).", "pydefect, finite-size charge corrections, 10 runs: 2 to 3 s each on 4 vCPUs (AMD EPYC), summing to 29 s.", "Its runs, timed or not, include those on the perfect crystal, and any on an element, but not those behind its hull of competing phases."]}}